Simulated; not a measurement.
{"formula": "MgSnSb2", "space_group": "I-42d", "property": "point defect", "of": {"defect": "interstitial H"}, "method": {"name": "DD-RSH-CAM supercell at one k-point, with the atoms held where r²SCAN+rVV10 left them after a search in PBEsol, and corrected for its size", "program": "VASP 6.6.1, with our DFT code for the band gap and the permittivities, and pydefect 0.10.1 for the correction", "known_error": "Hydrogen's levels were 0.13 eV from measured ones on average in eight semiconductors."}, "notes": ["Charges from +1 to −1 were calculated, in a supercell of 48 atoms whose images lie 12.2 Å apart. There, at one mean-value k-point, away from Γ, VASP relaxed ten defect structures with PBEsol, and then, with r²SCAN+rVV10, the best at each charge that the defect held. A relaxation stops, often at its first step in the second functional, once it is predicted to gain under 4 meV more in the first or 8 meV in the second, and that gain is counted. One that runs out of steps may have up to 50 meV left. The size correction (after Kumagai and Oba) uses a static permittivity of 13.3 to 14.1 by axis.", "Only its likeliest places were calculated, so a lower one may have been missed. Only the nearest neighbours are listed, so longer bonds may be left out.", "The remaining notes are on the crystal's structure and ground state.", "Without spin–orbit coupling, a narrow gap in r²SCAN+rVV10 of a compound of Sb, Te, Hg or Tl can be too wide as well as too narrow.", "With spin–orbit coupling a gap in r²SCAN+rVV10 is usually too narrow, so it needn't be nearer the real one than the gap without."], "caution": "Some of these results are doubtful; see the notes after them.", "structure": {"cell": {"a": 6.538, "c": 12.842}, "sites": [["Mg", "4a", 0, 0, 0], ["Sn", "4b", 0, 0, 0.5], ["Sb", "8d", 0.249, 0.25, 0.125]], "relaxed_in": "r²SCAN+rVV10", "starting_structure": "a calculated one, made by putting other elements into a structure from the Materials Project or the Crystallography Open Database and relaxing it with the learned potential PET-OMat"}, "values": {"host_band_gap_eV": 1.12, "stable_charges": null, "transition_levels": [{"charges": "+1/-1", "above_valence_band_eV": null, "below_conduction_band_eV": null}]}, "ground_state": {"method": "r²SCAN+rVV10", "program": "our DFT code", "energy_above_hull_meV_per_atom": 22, "magnetic_order": "none"}, "notes_on_the_results": {"notes": ["VASP then ran DD-RSH-CAM on three of the defect's structures and on the perfect cell, with the atoms held. Those are the states that were stable in r²SCAN or might become so, and the hybrid hasn't tested any other charge. The valence-band top is the perfect cell's highest level, moved by r²SCAN's step from its k-point to the true top, and the gap of 1.1 eV is DD-RSH-CAM's by our DFT code. These values leave out spin–orbit coupling, which narrows the ground state's gap by 0.18 eV. DD-RSH-CAM's share of exact exchange falls from 100% at short range to 8% at long range, which is the inverse of the crystal's electronic permittivity, and is half way between at 0.4 Å.", "As the Fermi level rises through the gap, the defect's charge seems to go from +1 to −1. (+1/−1) isn't settled: at a charge of 0, the search for a trapped electron found only one that has at most a quarter of its orbital on any one atom, and whose depth this method can't give. Whatever that state's energy, the charges +1 and −1 cross 0.96 eV above the valence-band top and 0.15 eV below the conduction-band bottom, so the donor level is at least that deep. The charge of −1 may not be stable at all, since the state at a charge of 0 may lie lower.", "Counting from the valence-band top, the study from r²SCAN+rVV10's energies, in HSE06's gap of 1.0 eV, has (+1/−1) unsettled at 0.63 eV.", "At a charge of +1, it has 1 Sb at 1.77 Å and 1 Mg at 2.04 Å. At a charge of −1, it has 2 Mg at 1.90 Å, and 2 Mg atoms have moved 0.7 Å towards it.", "These further numbers aren't settled. By DD-RSH-CAM's own states, at +1, 0 and −1, (+1/0) lies 0.19 eV inside the conduction band."]}, "run_times": {"this_property": ["Our DFT code, r²SCAN DFPT permittivity and Born charges with their ground state (8 atoms, 75 k-points, further k-points of its own for the field's response): 1.8 min on 4 vCPUs (Intel Xeon 6975P-C).", "Our DFT code, RPA@r²SCAN dielectric matrix at one q-point with its ground state (8 atoms, 4 k-points, 1,145 empty bands, 150 eV screening cutoff): 41 s on 16 vCPUs (Intel Xeon).", "Our DFT code, DD-RSH-CAM single point (8 atoms, 75 k-points): 77 s on 16 vCPUs (Intel Xeon).", "Our DFT code, DD-RSH-CAM's screened stand-in single point with band energies (8 atoms, 75 k-points, bands at 2 k-points): 1.9 min on 16 vCPUs (Intel Xeon).", "Our DFT code, r²SCAN single point, 2 runs (8 atoms): 6 s (32 k-points) and 10 s (147 k-points) on 4 vCPUs.", "Our DFT code, r²SCAN single point with band energies, 3 runs (8 atoms, 75 k-points): from 5 s (bands at 4 k-points) to 23 s (bands at 61 k-points) on 4 vCPUs, summing to 37 s.", "Our DFT code, HSE06 single point with band energies (8 atoms, 75 k-points, bands at 2 k-points): 45 s on 16 vCPUs (AMD EPYC).", "Our DFT code, r²SCAN DFPT Γ-point phonons, permittivity and Born charges with their ground state (8 atoms, 75 k-points, further k-points of its own for the field's response): 1.9 min on 4 vCPUs (AMD EPYC 9R45).", "pydefect, finite-size charge corrections, 19 runs: 2 to 3 s each on 4 vCPUs, summing to 44 s.", "Its runs, timed or not, include those on the perfect crystal, and the semilocal search for the defect's structures."]}}